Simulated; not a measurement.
{"formula": "YbAl2", "space_group": "Fd-3m", "property": "relaxed structure and formation energy", "method": {"name": "r²SCAN", "program": "our DFT code", "known_error": "On alloys and other crystals with few anions or none in our tests, it missed measured formation enthalpies by 0.05 eV per atom and volumes by 1.5% on average."}, "notes": ["A learned potential took the relaxation's first steps, and DFT finished it. No distortion of lower symmetry was looked for, except any that an order of spins or orbitals brings, so the crystal may be unstable against one.", "The hull is built from a list of measured and predicted phases of these elements, in the same method. Most of those were relaxed by a learned potential and then loosely by DFT, which in a few left the potential's cell as it was.", "The states at the Fermi level are averaged over about 0.1 eV.", "The formation energy is relative to fcc Yb and fcc Al.", "r²SCAN binds trivalent Yb too weakly, by about 0.6 eV for each Yb atom beyond its usual error, and divalent YbCl₂ by 0.4, in our tests against measurement. It also puts Yb's filled 4f levels too high, which narrows the gap of a compound of divalent Yb or closes it."], "values": {"formation_energy_eV_per_atom": -0.492, "energy_above_hull_meV_per_atom": 0, "cohesive_energy_eV_per_atom": 3.56, "band_gap_eV": 0.0, "states_at_fermi_level_per_eV_per_atom": 0.82, "unenhanced_sommerfeld_coefficient_mJ_per_K2_per_mol_of_atoms": 1.93, "density_g_per_cm3": 6.29, "volume_Å3_per_atom": 19.97, "magnetic_order": "none", "formation_energy_with_spin_orbit_eV_per_atom": -0.508, "band_gap_with_spin_orbit_eV": 0.0, "states_at_fermi_level_with_spin_orbit_per_eV_per_atom": null, "dimensions_of_bonding": 3, "is_polar": false, "nearest_neighbours_Å": {"Al–Al": 2.77, "Yb–Al": 3.24}, "neighbours": {"Yb": "12 Al at 3.24 Å and 4 Yb at 3.39 Å", "Al": "6 Al at 2.77 Å and 6 Yb at 3.24 Å [icosahedron]"}, "lowest_mixture_of_other_formulas": [{"formula": "Yb5Al9", "space_group": "R-3m", "share_of_atoms": 0.778, "formation_energy_eV_per_atom": -0.447, "structure_is_by_analogy": true}, {"formula": "YbAl3", "space_group": "Pm-3m", "share_of_atoms": 0.222, "formation_energy_eV_per_atom": -0.387, "structure_is_from": "the Materials Project"}], "energy_above_that_mixture_meV_per_atom": -58}, "measured": ["Measurements find no magnetic order (quoted by Pupo et al., Materials, 2022).", "The measured valence of the f ion is 2.20, at 20 and 300 K, by hard x-ray photoemission, on a single crystal (Matsunami et al., arXiv:1206.1689, 2012).", "The measured melting point is 1633 K (assessed by the Alloy Phase Diagram Program).", "Measured: Sommerfeld coefficient 5.67 mJ/(K²·mol of atoms).", "Measured: band gap 0 eV (a metal, no gap).", "Measured: density 6.168 g/cm³ (X-ray density)."], "structure": {"origin_choice": 2, "cell": {"a": 7.826}, "sites": [["Yb", "8a", 0.125, 0.125, 0.125], ["Al", "16d", 0.5, 0.5, 0.5]], "relaxed_in": "r²SCAN", "before_relaxation": {"source": "a calculated one from the Materials Project", "space_group": "Fd-3m", "origin_choice": 2, "cell": {"a": 7.973}, "sites": [["Yb", "8a", 0.125, 0.125, 0.125], ["Al", "16d", 0.5, 0.5, 0.5]]}}, "notes_on_the_results": {"notes": ["The values with spin–orbit coupling rest on a further run, with no atom moved. All the others leave it out. In our tests on six compounds, our DFT code and VASP differed by 0.01 eV per atom on average in the coupling's effect on the formation energy. The states vary steeply with energy near the Fermi level, so their average can be far from the density at that level itself.", "Learned potentials relaxed some other structures of this formula and put them higher, and DFT didn't calculate them, so one may still be lower. The nearest are in space groups P6_3/mmc and Imma, and are estimated to lie about 30 and 40 meV per atom higher.", "The relaxed crystal is itself among the listed phases, one from the Materials Project, and the Materials Project or the COD lists a sample in its space group.", "No lower state came from starting with parallel or opposed spins."]}, "run_times": {"relaxation_and_ground_state": ["Our DFT code, r²SCAN single point, 9 runs (6 atoms): from 3 s (7×7×7 k-mesh, light settings) to 17 s (4×4×4 k-mesh, spin-polarised) on 4 vCPUs (AMD EPYC), summing to 75 s.", "Our DFT code, r²SCAN single point, 3 runs (12 atoms, spin-polarised, light settings): from 12 s (256 k-points) to 22 s (216 k-points) on 16 vCPUs (AMD EPYC), summing to 48 s.", "Our DFT code, r²SCAN relaxation (6 atoms, 7×7×7 k-mesh, 5 steps): 16 s on 4 vCPUs (AMD EPYC).", "Our DFT code, r²SCAN single point with band energies (6 atoms, 7×7×7 k-mesh, bands at 72 k-points): 5 s on 4 vCPUs (AMD EPYC).", "Our DFT code, r²SCAN single point with density of states (6 atoms, 6×6×6 k-mesh, 12×12×12 k-mesh for the density of states): 5 s on 4 vCPUs (AMD EPYC).", "Our DFT code, r²SCAN+SOC single point with density of states (6 atoms, 6×6×6 k-mesh, 12×12×12 k-mesh for the density of states): 14 s on 16 vCPUs (AMD EPYC).", "Together these used 23 vCPU-minutes."]}}